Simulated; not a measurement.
{"formula": "Tb", "space_group": "P6_3/mmc", "property": "relaxed structure and ground state", "method": {"name": "r²SCAN", "program": "our DFT code", "in_general": "The crystal is relaxed with density functional theory in our DFT code, a plane-wave PAW code, using r²SCAN, a meta-GGA functional, with spin. DFT starts from a learned potential's guess (PET-MAD or PET-OMat) where that lies near the starting structure, and from the starting structure too where the guess goes far. A few collinear magnetic orders are tried wherever a moment survives, and the relaxation keeps the starting symmetry unless such an order lowers it. All this is at 0 K, for perfectly ordered crystals, without zero-point energy, spin–orbit coupling, a Hubbard U or long-range dispersion forces.", "caveats": ["The steps are smaller in alloys. The energy above competing phases mostly cancels these steps. A frozen 4f shell overstates the lanthanides' contraction. In our r²SCAN tests against measured cells, insulators' volumes were typically 2% too large with Pr or Nd and 1 to 2% too small with Dy to Tm, against 0.5% too large with Y, La or Lu.", "Our PAW files hold the 4f electrons of Tb in the core, as those of a trivalent ion, so its 4f moments and levels are left out unless a method treats that shell by name."]}, "notes": ["Tb is calculated as trivalent, with its 4f electrons held in the core, so their moment and levels are left out. Its PAW file is pslibrary's, regenerated by Quantum ESPRESSO 7.5's atomic code with an added f projector that was set by agreement with VASP."], "caution": "Some of these results are doubtful; see the notes after them.", "structure": {"cell": {"a": 3.632, "c": 5.72}, "sites": [["Tb", "2c", "1/3", "2/3", 0.25]], "relaxed_in": "r²SCAN", "starting_structure": "a measured one from the Crystallography Open Database", "before_relaxation": {"space_group": "P6_3/mmc", "cell": {"a": 3.601, "c": 5.694}, "sites": [["Tb", "2c", "1/3", "2/3", 0.25]]}}, "values": {"volume_Å3_per_atom": 32.66, "density_g_per_cm3": 8.08, "formation_energy_eV_per_atom": -0.001, "band_gap_eV": 0.0, "magnetic_order_without_4f_moments": "antiferromagnetic", "net_spin_moment_without_4f_moments_μB_per_formula_unit": 0.0, "largest_atomic_spin_moment_without_4f_moments_μB": 0.22}, "measured": ["Measured at an unlisted temperature: a = 3.601 Å and c = 5.694 Å (Spedding et al., Acta Crystallographica, 1956; COD 9010992). The relaxed volume is 2.2% larger."], "notes_on_the_results": {"notes": ["Relaxed Tb: space group P6_3/mmc, 2 atoms in the primitive cell, 32.66 Å³ per atom, 8.08 g/cm³", "Neighbours: Tb has 12 Tb (6 at 3.55 and 6 at 3.63 Å) [anticuboctahedron].", "Formation energy: −0.001 eV per atom, from hcp Tb (space group P6_3/mmc, with weak ferromagnetic 5d moments in r²SCAN; another order or stacking of that metal may lie slightly lower).", "Holding 4f in the core leaves false steps in formation energy. Beyond La's own error against measurement, our sesquioxides in plain r²SCAN are bound too weakly by 0.4 eV for each Pr, 0.25 for Nd and 0.1 for Sm, and too strongly for Dy, Ho and Tm. The steps are smaller in alloys. The energy above competing phases mostly cancels these steps. A frozen 4f shell overstates the lanthanides' contraction. In our r²SCAN tests against measured cells, insulators' volumes were typically 2% too large with Pr or Nd and 1 to 2% too small with Dy to Tm, against 0.5% too large with Y, La or Lu.", "Magnetism: undecided, since the lowest states are too close to rank with confidence. One has a net moment of 0.6 μB per formula unit, and the results here are for another, which is antiferromagnetic, with no net moment. Spins are opposed in half of the Tb–Tb pairs at 3.55 Å and in none at 3.63 Å. The spins form (001) layers 2.9 Å apart, two up and two down. The moments within atomic spheres, whose radii are about 0.4 of each atom's shortest bond and so grow with it, are Tb ±0.22 μB. DFT often gives a metal weak moments that the real one lacks, so these may not be real. Tb's 4f moment is left out, since its 4f electrons are held in the core.", "This is the lowest state found from seven collinear starts. On the structure relaxed from parallel spins, rougher runs with fewer k-points give the states these energies in meV per Tb, by the share of Tb–Tb pairs that are opposed: this order (half at 3.57 Å), −0.1; parallel (0.3 μB on Tb), 0; no moments, +21. With each relaxed and with the full k-points, this state lies 1.5 meV per Tb below parallel spins.", "Band gap (r²SCAN): none, so it is a metal. The density of states at the Fermi level, averaged over about 0.1 eV, is 1.19 per eV per atom."], "on_the_method": {"caveats": ["Holding 4f in the core leaves false steps in formation energy. Beyond La's own error against measurement, our sesquioxides in plain r²SCAN are bound too weakly by 0.4 eV for each Pr, 0.25 for Nd and 0.1 for Sm, and too strongly for Dy, Ho and Tm."]}}, "run_times": {"this_calculation": ["Our DFT code, r²SCAN single point (2 atoms, 196 k-points, spin-polarised): 4 s on 4 vCPUs (AMD EPYC).", "Our DFT code, r²SCAN single point, 14 runs: from 2 s (2 atoms, 1,152 k-points, light settings) to 2.5 min (4 atoms, 576 k-points, spin-polarised, light settings) on 16 vCPUs (Intel Xeon), summing to 9.3 min.", "Our DFT code, r²SCAN relaxation, 9 runs (spin-polarised): from 17 s (4 atoms, 400 k-points, 4 steps) to 2.2 min (4 atoms, 1,944 k-points, 4 steps) on 16 vCPUs (Intel Xeon), summing to 9.3 min.", "Our DFT code, r²SCAN single point with band energies, 3 runs (4 atoms, 1,944 k-points, bands at 182 k-points, spin-polarised): 29 to 51 s each on 16 vCPUs (Intel Xeon), summing to 2.0 min.", "Together these used 5.5 vCPU-hours."]}}